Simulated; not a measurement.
{"formula": "La2Rh3InGe4", "space_group": "P-4m2", "property": "band gap", "method": {"name": "HSE06, without phonons or spin–orbit coupling", "program": "dft", "known_error": "In our tests HSE06 closed several narrow gaps, of up to 0.3 eV, and an optical one of 0.75 eV. A zero can also be false where the real crystal has a lower symmetry."}, "values": {"band_gap_eV": 0.0, "band_gap_with_spin_orbit_eV": null}, "structure": {"cell": {"a": 4.329, "c": 10.502}, "sites": [["La", "2g", 0, 0.5, 0.2639], ["Rh", "1a", 0, 0, 0], ["Rh", "2g", 0, 0.5, 0.6153], ["In", "1b", 0.5, 0.5, 0], ["Ge", "1c", 0.5, 0.5, 0.5], ["Ge", "1d", 0, 0, 0.5], ["Ge", "2g", 0, 0.5, 0.847]], "relaxed_in": "r²SCAN", "starting_structure": "a calculated one from the Alexandria database"}, "ground_state": {"method": "r²SCAN", "program": "dft", "energy_above_hull_meV_per_atom": 62, "band_gap_eV": 0.0, "magnetic_order": "none"}, "notes_on_the_results": {"notes": ["HSE06 with spin–orbit coupling wasn't run, since so plain a metal would have no gap with it either."]}, "run_times": {"this_property": ["HSE06 single point with band energies (10 atoms, 147 k-points, bands at 6 k-points): 52 s on 16 vCPUs (AMD EPYC)."]}}